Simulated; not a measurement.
{"formula": "HoCuIn", "space_group": "P-62m", "property": "shifts of the vibrations at Γ with pressure", "method": {"name": "harmonic modes at Γ, from force constants by perturbation theory in r²SCAN, in cells with 2% less and more volume, with the shape and atoms relaxed", "program": "Our DFT code, with our own scripts for the modes and their slopes", "known_error": "In our only test on a metal, Sb, the slope was nearly twice the measured one, while in 14 insulators without moments, half of 62 measured slopes, all under 10 cm⁻¹ per GPa, were met within 0.4."}, "notes": ["A Grüneisen parameter is −d ln ν/d ln V, and a slope is that times the frequency over the bulk modulus, both at zero pressure and 0 K.", "In our tests, two codes' Grüneisen parameters differed by up to 0.15 for lines above 170 cm⁻¹, and mostly by up to 0.4 for those from 90 to 150, and none under 90 was compared. For a line near 90 cm⁻¹ that pressure softens fast, they were −5.9 and −4.4.", "In our tests on 20 non-magnetic metals in r²SCAN, 1.5 times the k-points along each axis changed the highest line's Grüneisen parameter by 3% or less in 18, and by 10 and 14% in the other two.", "The k-points can move a metal's low modes far: in our tests a denser mesh raised one by half in one metal, and made a large imaginary one real in another.", "Our tests of these vibrations against measurement had no crystal with a partly filled 4f shell in the core.", "The remaining notes are on the crystal's structure and ground state.", "Ho is calculated as trivalent, with its 4f electrons held in the core, so their moment and levels are left out. Its PAW file is pslibrary's, regenerated with an added f projector that was set by agreement with VASP."], "caution": "Some of these results are doubtful; see the notes after them.", "structure": {"cell": {"a": 7.445, "c": 3.84}, "sites": [["Ho", "3f", 0.4097, 0, 0], ["Cu", "1a", 0, 0, 0], ["Cu", "2d", "1/3", "2/3", 0.5], ["In", "3g", 0.7439, 0, 0.5]], "relaxed_in": "r²SCAN", "starting_structure": "a calculated one from the Materials Project"}, "values": {"highest_mode_slope_cm-1_per_GPa": 4.5, "highest_mode_gruneisen_parameter": 2.19, "least_gruneisen_parameter_of_modes_from_50_cm-1": 1.3, "modes": [{"frequency_cm-1": 76, "symmetry": "A2′", "allowed_in": "neither Raman nor infrared", "gruneisen_parameter": 1.9, "slope_cm-1_per_GPa": 1.6, "kinetic_energy_and_motion": "Ho 54%, In 46%"}, {"frequency_cm-1": 84, "symmetry": "A1′", "allowed_in": "Raman", "gruneisen_parameter": 1.8, "slope_cm-1_per_GPa": 1.8, "kinetic_energy_and_motion": "Ho 80%, In 20%"}, {"frequency_cm-1": 87, "symmetry": "E′", "allowed_in": "Raman and infrared", "gruneisen_parameter": 1.5, "slope_cm-1_per_GPa": 1.6, "kinetic_energy_and_motion": "Ho 75%"}, {"frequency_cm-1": 88, "symmetry": "E″", "allowed_in": "Raman", "gruneisen_parameter": 1.9, "slope_cm-1_per_GPa": 1.9, "kinetic_energy_and_motion": "Ho 89%"}, {"frequency_cm-1": 108, "symmetry": "E′", "allowed_in": "Raman and infrared", "gruneisen_parameter": 1.3, "slope_cm-1_per_GPa": 1.6, "kinetic_energy_and_motion": "In 68%, Cu 26%"}, {"frequency_cm-1": 110, "symmetry": "A2″", "allowed_in": "infrared", "gruneisen_parameter": 1.4, "slope_cm-1_per_GPa": 1.8, "kinetic_energy_and_motion": "In 41%, Cu 39%, Ho 19%"}, {"frequency_cm-1": 112, "symmetry": "E″", "allowed_in": "Raman", "gruneisen_parameter": 1.8, "slope_cm-1_per_GPa": 2.4, "kinetic_energy_and_motion": "In 89%"}, {"frequency_cm-1": 124, "symmetry": "A1″", "allowed_in": "neither Raman nor infrared", "gruneisen_parameter": 1.9, "slope_cm-1_per_GPa": 2.7, "kinetic_energy_and_motion": "Cu 100%"}, {"frequency_cm-1": 131, "symmetry": "E′", "allowed_in": "Raman and infrared", "gruneisen_parameter": 1.8, "slope_cm-1_per_GPa": 2.8, "kinetic_energy_and_motion": "Ho 55%, Cu 26%, In 19%"}, {"frequency_cm-1": 134, "symmetry": "A2″", "allowed_in": "infrared", "gruneisen_parameter": 2.2, "slope_cm-1_per_GPa": 3.4, "kinetic_energy_and_motion": "Cu 67%, Ho 32%"}, {"frequency_cm-1": 138, "symmetry": "A2′", "allowed_in": "neither Raman nor infrared", "gruneisen_parameter": 1.8, "slope_cm-1_per_GPa": 2.8, "kinetic_energy_and_motion": "In 54%, Ho 46%"}, {"frequency_cm-1": 147, "symmetry": "E′", "allowed_in": "Raman and infrared", "gruneisen_parameter": 2.1, "slope_cm-1_per_GPa": 3.5, "kinetic_energy_and_motion": "Cu 90%"}, {"frequency_cm-1": 155, "symmetry": "E′", "allowed_in": "Raman and infrared", "gruneisen_parameter": 1.9, "slope_cm-1_per_GPa": 3.5, "kinetic_energy_and_motion": "Cu 71%, In 25%"}, {"frequency_cm-1": 155, "symmetry": "A1′", "allowed_in": "Raman", "gruneisen_parameter": 1.8, "slope_cm-1_per_GPa": 3.2, "kinetic_energy_and_motion": "In 80%, Ho 20%"}, {"frequency_cm-1": 166, "symmetry": "E′", "allowed_in": "Raman and infrared", "gruneisen_parameter": 2.1, "slope_cm-1_per_GPa": 4.1, "kinetic_energy_and_motion": "Cu 58%, In 40%"}, {"frequency_cm-1": 179, "symmetry": "A2″", "allowed_in": "infrared", "gruneisen_parameter": 2.19, "slope_cm-1_per_GPa": 4.5, "kinetic_energy_and_motion": "Cu 75%, In 24%"}], "bulk_modulus_GPa": 86, "percent_change_of_axes_for_1_percent_of_volume": {"a": 0.3, "c": 0.39}}, "ground_state": {"method": "r²SCAN", "program": "our DFT code", "energy_above_hull_meV_per_atom": 0, "magnetic_order_without_4f_moments": "none"}, "notes_on_the_results": {"notes": ["If it's really a metal, free electrons largely hide the infrared lines.", "A separate calculation of its harmonic spectrum, by frozen waves, found no imaginary mode at its own wavevectors."]}, "run_times": {"this_property": ["Our DFT code, r²SCAN relaxation in a fixed cell, 5 runs (9 atoms, 637 k-points): from 18 s to 36 s (both of those: 2 steps) on 16 vCPUs (Intel Xeon), summing to 2.1 min.", "Our DFT code, r²SCAN DFPT Γ-point phonons with their ground state, 3 runs (9 atoms, 637 k-points): 24 to 37 min each on 16 vCPUs (Intel Xeon), summing to 87 min.", "Together these used 24 vCPU-hours."]}}